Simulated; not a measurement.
{"formula": "Ni3Pt", "space_group": "Pmm2", "property": "magnetocrystalline anisotropy and orbital moments", "method": {"name": "r²SCAN with spin–orbit coupling, in the projected form, by second variation, summed by tetrahedra", "program": "dft", "known_error": "On 20 ferromagnetic metals in our tests, given their measured structures and orders, it had the measured easy direction for 16 and the anisotropy constant within a factor of two for 10, but another order can reverse its sign. r²SCAN has no unique form for spins that can tilt. On 60 random magnets with small cells, in the DFT code but with smearing, older PAW data and coarser k-meshes, the spin–orbit part in its multicollinear form, which we trust less, differed from the projected form's by a median of 21%, and had the other sign for 6. In the projected form, second variation came within 10% of self-consistent runs for 56 of the 58 of those that had both."}, "notes": ["The anisotropy field is 2K/M, the magnetic hardness is √(K/μ₀M²), and the bound on the energy product is for a coercivity as large as that field.", "With so heavy an element, second variation can be a third off a self-consistent result.", "The anisotropy is for 0 K, and includes the dipolar energy. We haven't tested the orbital moments against measurements.", "An element's sites are numbered as they come in the structure.", "The remaining notes are on the crystal's structure and ground state.", "r²SCAN can give a metal moments that are too large, or that the real one lacks, and can choose the wrong order."], "structure": {"cell": {"a": 2.632, "b": 4.171, "c": 4.373}, "sites": [["Ni", "1a", 0, 0, 0], ["Ni", "1b", 0, 0.5, 0.3382], ["Ni", "1c", 0.5, 0, 0.49], ["Pt", "1d", 0.5, 0.5, 0.8375]], "relaxed_in": "r²SCAN", "starting_structure": "a calculated one from the Alexandria database"}, "values": {"anisotropy_constant_MJ_per_m3": 1.74, "anisotropy_energy_meV_per_magnetic_atom": 0.17, "easy_axis": "c", "hard_axis": "a", "direction_is_clear_of_the_k_point_error": true, "anisotropy_field_T": 6.6, "magnetic_hardness_parameter": 2.23, "bound_on_the_energy_product_kJ_per_m3": 87, "spin_magnetisation_T": 0.66, "orbital_moments_μB": {"spins along c": {"Ni1": 0.019, "Ni2": 0.071, "Ni3": 0.051, "Pt": 0.088}, "spins along b": {"Ni1": 0.046, "Ni2": 0.028, "Ni3": 0.061, "Pt": 0.086}}}, "measured": ["Measured on Ni0.75Pt0.25 (alloy): saturation moment per atom 0.44 μB."], "ground_state": {"method": "r²SCAN", "program": "dft", "energy_above_hull_meV_per_atom": 81, "magnetic_order": "ferromagnetic"}, "notes_on_the_results": {"notes": ["Spin–orbit coupling is added to the collinear state by second variation. In r²SCAN the spin moments within atomic spheres are Ni1 0.91, Ni2 0.80, Ni3 0.89, Pt 0.36 μB. The magnetic atoms are taken to be those of Ni1, Ni2 and Ni3.", "The easiest direction is c. Spins along b cost 0.173 meV per magnetic atom more, and along a, the hardest, 1.157. The barrier between the first two is K = 1.74 MJ/m³, to within about 0.18 from the k-points and how they are summed.", "In meV per magnetic atom, the energy along b less that along c is made of +0.182 from spin–orbit coupling in second variation with smearing, −0.009 from removing the smearing and +0.000 from the dipolar fields between the atoms (without a sample's shape). Half the change in each element's spin–orbit energy is Ni −0.017, Pt +0.176. That splits what two elements cause together equally between them, and would add up to the first part if second order were exact.", "Orbital moments are means over a site's atoms, projected on orthogonalised (Löwdin) atomic orbitals, in second variation, and positive where parallel to the atom's spin.", "The dipolar part is summed over the spin density of the run without spin–orbit coupling. It leaves out each atom's field on itself, taking an atom to be all the points that lie nearest to it.", "In its projected form, r²SCAN sees the spin density only along the direction that is being tested, so a tilt of the spins away from that direction has no exchange field.", "The finest k-mesh has 23,328 points. The directions' energies are summed on it by tetrahedra, which have no smearing but converge more slowly with the k-mesh. The density, the spin and orbital moments and the elements' shares have a Gaussian smearing of 0.1 eV. The PAW data and the cutoff, of 627 eV, are the defaults of the DFT code.", "The remaining notes are on the crystal's structure and ground state.", "The crystal lies 81 meV per atom above another structure of this formula, one from the Materials Project in space group Pm-3m."]}, "run_times": {"this_property": ["r²SCAN single point (4 atoms, 864 k-points, spin-polarised): 37 s on 4 vCPUs (Intel Xeon).", "NumPy and SciPy, dipolar sum over the spin density: 2 s on 4 vCPUs (Intel Xeon).", "r²SCAN single point with force-theorem magnetic anisotropy, continued from the converged state, 2 runs (4 atoms, 864 k-points, spin-polarised): 2.9 min (6,912-point k-mesh for the non-self-consistent bands) and 6.9 min (23,328-point k-mesh for the non-self-consistent bands) on 4 vCPUs (Intel Xeon).", "Together these used 42 vCPU-minutes."]}}